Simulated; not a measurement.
{"formula": "RbNiRhF6", "space_group": "P312", "property": "relaxed structure and formation energy", "method": {"name": "r²SCAN+U (U = 2.4 eV on Ni)", "program": "dft", "known_error": "On oxides and halides with a U in our tests, it missed measured formation enthalpies by 0.03 eV per atom and volumes by 1% on average. Its competing phases and elements may have used any of our builds. Put on one zero, their energies agreed within 0.13 meV per atom in nine of ten, but about one magnetic run in fifty ended in another state."}, "notes": ["A learned potential took the relaxation's first steps, and DFT finished it. No distortion of lower symmetry was looked for, except any that an order of spins or orbitals brings, so the crystal may be unstable against one.", "The hull is built from a list of measured and predicted phases of these elements, in the same method. Most of those were relaxed by a learned potential and then loosely by DFT, which in a few left the potential's cell as it was.", "The energies of the metals with a U, and of O₂, F₂ and Cl₂, each have a shift that is fitted to measured formation enthalpies.", "In our tests on fluorides of Cr and Co, the method favoured the metal's higher valence by about 0.2 eV per metal atom, which bears on the energy above the hull.", "The formation energy is relative to bcc Rb, Ni's fitted energy, fcc Rh and F₂'s fitted energy.", "Our list of phases has no other structure of this formula, so none was compared.", "In our tests on five chlorides and bromides, the gap in r²SCAN with a U was up to 1.5 eV too narrow. We have tested no fluoride, whose gap may be several eV too narrow.", "r²SCAN+U can choose the wrong magnetic order, or give one to a crystal that really has none."], "caution": "Some of these results are doubtful; see the notes after them.", "values": {"formation_energy_eV_per_atom": -2.288, "energy_above_hull_meV_per_atom": 5, "band_gap_eV": 2.76, "gap_is_direct": false, "least_direct_gap_eV": 2.78, "density_g_per_cm3": 4.01, "volume_Å3_per_atom": 16.61, "magnetic_order": "ferromagnetic", "kind_of_order_is_decided_in_this_method": false, "net_moment_μB_per_formula_unit": 2.0, "dimensions_of_bonding": 3, "is_polar": false, "nearest_neighbours_Å": {"Rh–F": 1.99, "Ni–F": 2.02, "Rb–F": 2.78}, "neighbours": {"Rb": "6 F at 2.78 Å", "Ni": "6 F at 2.02 Å [NiF₆ octahedron, angles 80 to 94°]", "Rh": "6 F at 1.99 Å [RhF₆ octahedron, angles 82 to 93°]", "F": "1 Rh at 1.99 Å, 1 Ni at 2.02 Å (Rh–F–Ni 99°) and 1 Rb at 2.78 Å"}, "shortest_distances_of_other_pairs_Å": {"Ni–Rh": 3.05}, "lowest_mixture_of_other_formulas": [{"formula": "Rb2RhF5", "space_group": "P2_12_12_1", "share_of_atoms": 0.444, "formation_energy_eV_per_atom": -2.515, "structure_is_by_analogy": true}, {"formula": "NiF2", "space_group": "P4_2/mnm", "share_of_atoms": 0.333, "formation_energy_eV_per_atom": -2.309, "structure_is_from": "the Materials Project"}, {"formula": "RhF3", "space_group": "R-3c", "share_of_atoms": 0.222, "formation_energy_eV_per_atom": -1.827, "structure_is_from": "the Materials Project"}], "energy_above_that_mixture_meV_per_atom": 5}, "structure": {"cell": {"a": 5.275, "c": 6.206}, "sites": [["Rb", "1a", 0, 0, 0], ["Ni", "1d", "1/3", "2/3", 0.5], ["Rh", "1f", "2/3", "1/3", 0.5], ["F", "6l", 0.3642, 0.0045, 0.6743]], "relaxed_in": "r²SCAN+U (U = 2.4 eV on Ni)", "before_relaxation": {"source": "a calculated one from the Alexandria database", "space_group": "P312", "cell": {"a": 5.376, "c": 6.17}, "sites": [["Rb", "1a", 0, 0, 0], ["Ni", "1d", "1/3", "2/3", 0.5], ["Rh", "1f", "2/3", "1/3", 0.5], ["F", "6l", 0.3667, 0.0036, 0.6773]]}}, "notes_on_the_results": {"notes": ["The lowest orders that were compared lie within 1 meV per magnetic atom of each other, so in this method the crystal would order only below about 10 K, if at all, unless other pairs of spins couple more strongly.", "Through its 6 F, Ni shares edges with 3 Rh. Through its 6 F, Rh shares edges with 3 Ni. That count leaves out Rb.", "The magnetic order is undecided, since the lowest states are too close to rank with confidence.", "Occupations of the d shells' natural orbitals, out of 1 for each spin, with U = 2.4 eV on Ni: Ni, majority 1.00 × 5 and minority 1.00 × 3, 0.10 × 2.", "The band gap runs from the top of the valence bands at M in the majority spin to the bottom of the conduction bands at L in the other. The least direct gap within one spin lies at a point near k = (0.67, −0.33, 0.24). Here k is in the reciprocal axes of the conventional cell."]}, "run_times": {"relaxation_and_ground_state": ["The learned potential PET-OMat, first guess at the structure, which DFT may not use (9 atoms): 11 s on 4 vCPUs (AMD EPYC).", "r²SCAN+U single point, 6 runs (spin-polarised): from 13 s (9 atoms, 4×4×4 k-mesh, light settings) to 32 s (18 atoms, 32 k-points, light settings) on 4 vCPUs (Intel Xeon), summing to 2.2 min.", "r²SCAN+U single point (18 atoms, 147 k-points, spin-polarised): 15 s on 16 vCPUs (Intel Xeon).", "r²SCAN+U relaxation (9 atoms, 81 k-points, spin-polarised, 6 steps): 29 s on 4 vCPUs (Intel Xeon).", "r²SCAN+U single point (9 atoms, 4×4×4 k-mesh, light settings): 15 s on 4 vCPUs (Intel Xeon).", "r²SCAN+U single point with band energies (9 atoms, 294 k-points, bands at 69 k-points, spin-polarised): 25 s on 16 vCPUs (Intel Xeon).", "r²SCAN+U single point with band energies (9 atoms, 294 k-points, bands at 37 k-points, spin-polarised): 44 s on 4 vCPUs (Intel Xeon).", "Together these used 26 vCPU-minutes."]}}